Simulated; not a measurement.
{"formula": "Cd2SbP2I", "space_group": "C2/c", "property": "Mössbauer parameters", "of": {"nucleus": "121Sb"}, "method": {"name": "r²SCAN+rVV10", "program": "dft", "known_error": "In our tests its isomer shifts missed 16 measured ones by 0.5 mm/s on average, and its quadrupole couplings missed 83 measured ones of various elements, three of them Sb's, by 10% in the median."}, "notes": ["The parameters are for atoms at rest. Velocities are for the γ ray of 37.13 keV. The coupling is eQVzz, for the ground level's tabulated quadrupole moment Q of −543 mb (Stone, IAEA, INDC(NDS)-0833, 2021).", "The isomer shift is against InSb, from the density at the nucleus by a straight line that is fitted to the measured shifts of 16 sites. In our tests that line put InSb itself at +0.47 mm/s, and not at zero. How well it ranks similar crystals hasn't been tested.", "Spin–orbit coupling is left out, which can move the gradients at and beside Sb and I. In our tests it moved some heavy elements' by next to nothing, and Bi's in Bi₂Se₃ by over half.", "The remaining notes are on the crystal's structure and ground state.", "The gap in r²SCAN+rVV10 is typically 20 to 30% too narrow, by our tests."], "values": {"sites": {"Sb": {"isomer_shift_mm_per_s": -0.3, "quadrupole_coupling_mm_per_s": 13.9, "Vzz_1e21_V_per_m2": -31.7, "asymmetry": 0.67, "Vzz_axis": "at 87° to its shortest bond (to P)"}}}, "structure": {"cell": {"a": 8.691, "b": 9.681, "c": 7.816, "beta": 99.12}, "sites": [["Cd", "8f", 0.2274, 0.1338, 0.2853], ["Sb", "4e", 0, 0.7793, 0.25], ["P", "8f", 0.1102, 0.0432, 0.974], ["I", "4e", 0, 0.3696, 0.25]], "relaxed_in": "r²SCAN+rVV10", "starting_structure": "a calculated one, made by putting other elements into a structure from the Materials Project or the Crystallography Open Database and relaxing it with the learned potential PET-OMat"}, "ground_state": {"method": "r²SCAN+rVV10", "program": "dft", "energy_above_hull_meV_per_atom": 14, "magnetic_order": "none"}, "notes_on_the_results": {"notes": ["By Löwdin's projections, Sb's valence shell holds 1.71 s and 3.46 p electrons, of which the p orbital along the axis of Vzz holds 1.53 electrons, and the two across it 0.97 each on average. These counts move charge from anions to cations, so they compare only between sites with like neighbours, and to about 0.03 electron. In our tests such counts followed large changes of a gradient, but not always those of about 10%. In a few test crystals an s electron was worth about −19 mm/s of shift, and a p electron +1."]}, "run_times": {"this_property": ["r²SCAN+rVV10 single point with electric field gradients (12 atoms, 147 k-points): 5 s on 16 vCPUs (AMD EPYC).", "r²SCAN+rVV10 single point (12 atoms, 147 k-points): 8 s on 16 vCPUs (AMD EPYC).", "Together these used 3.5 vCPU-minutes."]}}